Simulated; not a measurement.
{"material": "amorphous SiO₂/largely crystalline HfO₂ with an oxide layer of 75% Ga and 25% Ti", "family": "dipole layers between amorphous silica and largely crystalline hafnia", "design": {"dopant": "Ga", "codopant": "Ti", "share": 25}, "added_cations_1e14_per_cm2": {"Ga": 5.44, "Ti": 1.81}, "method": "Learned potentials made this structure. NEP89 quenched the two films, and PET-MAD relaxed them, and then, with every mass set to 25 u, melted the middle of the stack at 5000 K, held it at 3200 K for 4.5 ps, cooled it to 1400 K in 9 ps and then to 100 K, and relaxed it. r²SCAN at 500 eV (PAW, Γ point, dipole correction) then relaxed it for up to 12 steps, towards 0.12 eV/Å. Atoms tagged 0 stayed where the potentials put them, and those tagged 2 moved as one body. The undoped stacks' and crystalline oxides' values were calculated beforehand in the DFT code, with the same PAW files. A threshold shift is the vacuum step of a blank, which is the same stack with a layer of HfO₂, less this stack's.", "check_against_measurements": "This method missed its check: for six elements, differences between mean shifts were 0.32 V off, where 0.25 was allowed and predicting no change gives 0.44. That supports a large change's direction, and not its size. The other quantities are unchecked. No measured shift was compared for Ga. Measured with Ti alone, in other stacks: about +0.25 V for 1 nm of its oxide (Maeng et al., Applied Physics Letters 96, 082905, 2010).", "limits": "There is no silicon channel, gate metal or fixed charge, and the layer was put at the interface by hand. The potentials have no explicit long-range electrostatics. PET-MAD's energies favour large dipoles more than r²SCAN's do, so it probably exaggerates differences between layers. The slab's free faces can set its gap. The melt's height is fixed by an assumed volume for each oxide, which the added thickness mostly repeats.", "note": "This is one small glass. Its step scatters from glass to glass by 0.6 to 1.2 V, depending on the layer, so only the mean of many is a prediction. A state's shares are as the DFT code divides it among the atoms, and another division would give other shares.", "zero_of_the_shifts": "The blank only adds HfO₂ to HfO₂, which should shift nothing, yet its vacuum step lies 0.26 ± 0.05 V from that of the stack with no layer, for an unknown cause. So the zero of these shifts is unsure by about that much, and those from the blank were mostly more negative than the measured ones.", "threshold_shift_of_all_cells_V": {"mean": 0.077, "standard_error": 0.066, "cells": 128, "mean_from_the_stack_with_no_layer": 0.342}, "r2SCAN": {"vacuum_step_hafnia_less_silica_eV": -2.036, "slab_gap_eV": 3.462, "highest_filled_state_shares": {"Si": 0.03, "O": 0.94, "Hf": 0.0, "Ti": 0.0, "Ga": 0.02}, "lowest_empty_state_shares": {"Si": 0.0, "O": 0.24, "Hf": 0.07, "Ti": 0.67, "Ga": 0.02}, "threshold_shift_V": 0.644, "largest_force_left_eV_per_angstrom": 0.15, "dopants": {"Ga": {"effective_coordination_number": 3.64, "oxygen_bond_angstrom": 1.836, "share_of_its_oxygens_on_Si": 0.32, "share_of_its_oxygens_on_Hf": 0.53}, "Ti": {"effective_coordination_number": 4.19, "oxygen_bond_angstrom": 1.865, "share_of_its_oxygens_on_Si": 0.11, "share_of_its_oxygens_on_Hf": 0.78}}, "Si_O_Si_bridges": 45, "oxygens_on_one_Si": 6, "O_O_bonds": 0}, "structure_from_the_learned_potentials": {"cell_angstrom": [10.5, 10.5, 29.0], "elements": "Si O O O O O O O O O Si Si O Si O O O O O Si O O Si Si Si O O Si O O O O O Si Si Si Si O O O Si O Si O O Si O Si O O O O O O O Si Si O O Si O Si Si O O Si O O O O O Si Hf Hf O Hf Hf O O O Hf O Hf O O O O O O O O O O O Hf Hf O O O O O O O O O O O Hf O O O Hf O Hf Hf O Hf O O Hf O Hf Hf O O Hf O O Hf O O Hf Hf O Hf O O O Hf O Hf O O Hf O O O Ti Ti Ga Ga O O O Ga O O O O O Ga O O Ga Ga", "tags": "010010000000111110100001100110100011110101010110101010110010011000011110111212122212222222211122112221121221121212111212122211122111212111121221111111111111111111111", "positions_angstrom": [[1.001, 0.464, 6.456], [0.666, 9.204, 10.182], [0.733, 9.462, 5.829], [10.414, 1.648, 6.114], [9.658, 9.253, 12.433], [9.079, 9.995, 8.793], [3.467, 5.588, 7.668], [7.79, 6.24, 5.468], [2.524, 7.428, 5.843], [0.857, 7.606, 7.781], [3.625, 1.691, 6.919], [9.263, 5.832, 6.05], [7.022, 3.91, 16.529], [4.966, 6.788, 11.283], [7.345, 2.042, 12.735], [8.333, 4.342, 12.234], [5.968, 5.567, 11.705], [1.061, 4.887, 8.017], [1.237, 0.112, 12.346], [0.24, 6.236, 8.41], [2.949, 3.075, 7.406], [9.174, 3.035, 8.147], [0.988, 7.881, 6.178], [7.55, 5.398, 11.284], [3.465, 3.039, 10.936], [4.939, 6.402, 5.52], [7.831, 2.153, 6.09], [0.735, 1.499, 11.64], [0.724, 6.33, 10.034], [4.55, 7.909, 7.6], [4.635, 2.128, 10.214], [6.599, 3.22, 8.147], [0.977, 0.293, 8.062], [2.572, 4.368, 8.28], [8.521, 2.756, 11.954], [0.057, 10.4, 9.3], [1.724, 6.414, 11.387], [7.257, 9.334, 10.788], [10.41, 6.859, 5.458], [5.338, 8.086, 12.231], [3.802, 6.824, 6.635], [8.124, 2.427, 10.402], [9.294, 2.764, 6.524], [7.757, 4.868, 9.757], [5.089, 1.95, 6.252], [5.862, 9.548, 11.703], [2.964, 4.119, 9.807], [7.906, 3.385, 9.124], [2.098, 2.265, 11.336], [3.947, 0.714, 8.153], [5.203, 2.111, 14.376], [9.305, 6.053, 7.675], [0.005, 1.191, 10.233], [6.349, 5.993, 7.63], [1.504, 5.21, 12.432], [6.484, 1.317, 13.867], [7.565, 9.588, 9.124], [6.233, 4.165, 5.693], [9.892, 3.254, 15.663], [6.339, 5.727, 6.023], [6.504, 0.295, 8.898], [4.976, 0.72, 9.439], [0.636, 9.188, 11.817], [2.498, 0.951, 6.008], [7.126, 8.416, 8.104], [6.422, 2.822, 6.56], [9.533, 4.225, 5.798], [8.305, 6.805, 11.361], [5.563, 7.213, 9.856], [3.966, 3.73, 12.277], [4.755, 10.134, 10.654], [5.906, 7.376, 8.335], [1.679, 2.855, 19.323], [9.025, 2.977, 19.439], [0.031, 1.572, 19.716], [8.764, 6.977, 23.113], [5.229, 7.814, 19.503], [1.761, 8.232, 21.529], [3.496, 9.31, 19.915], [1.764, 0.257, 21.724], [3.513, 9.644, 22.013], [5.263, 8.232, 21.531], [7.148, 5.3, 17.976], [0.017, 5.828, 23.537], [3.513, 3.021, 23.484], [8.764, 5.505, 21.727], [0.014, 8.267, 23.486], [5.262, 2.981, 21.528], [7.01, 3.02, 23.483], [7.013, 8.27, 23.488], [3.515, 0.581, 23.537], [0.036, 7.241, 16.062], [5.757, 1.233, 18.384], [1.826, 9.545, 17.925], [3.514, 4.392, 22.013], [0.014, 9.642, 22.015], [1.962, 6.86, 17.685], [8.078, 7.853, 14.364], [0.014, 3.019, 23.482], [7.013, 0.58, 23.542], [1.764, 2.982, 21.528], [7.001, 9.372, 19.863], [1.213, 1.771, 17.522], [3.514, 5.83, 23.54], [3.51, 6.789, 19.608], [8.763, 8.232, 21.531], [5.266, 0.256, 21.723], [10.49, 0.198, 18.178], [10.383, 9.816, 16.17], [5.262, 5.506, 21.724], [3.369, 1.642, 19.42], [7.013, 9.642, 22.017], [1.487, 4.345, 17.572], [1.765, 6.977, 23.111], [5.045, 3.007, 19.212], [5.333, 5.022, 18.802], [8.737, 8.51, 16.047], [8.763, 0.256, 21.728], [5.234, 9.2, 18.046], [5.264, 1.727, 23.111], [10.454, 6.92, 19.293], [8.763, 1.728, 23.113], [5.263, 6.977, 23.113], [7.012, 5.831, 23.537], [4.12, 3.432, 17.313], [3.749, 0.127, 18.139], [7.108, 3.69, 19.655], [0.014, 0.58, 23.538], [1.765, 1.729, 23.111], [8.676, 1.635, 17.828], [0.127, 4.13, 19.941], [1.842, 8.063, 19.422], [7.012, 4.393, 22.012], [0.09, 9.383, 19.864], [0.015, 4.393, 22.012], [7.577, 1.368, 15.123], [3.274, 4.144, 19.792], [3.649, 5.538, 14.734], [8.695, 8.018, 19.468], [1.766, 5.507, 21.721], [0.047, 5.918, 17.576], [3.51, 8.271, 23.483], [8.763, 2.982, 21.529], [3.473, 5.377, 17.98], [10.034, 2.311, 12.4], [4.791, 6.663, 17.038], [2.892, 8.552, 15.296], [8.281, 2.634, 16.205], [6.864, 10.246, 18.033], [4.024, 2.421, 15.69], [2.837, 4.488, 13.486], [8.416, 6.951, 17.448], [8.769, 9.512, 18.134], [7.034, 6.802, 19.559], [8.478, 7.972, 12.648], [6.119, 10.39, 13.081], [2.432, 3.123, 14.878], [3.636, 0.792, 16.38], [3.378, 6.533, 11.157], [9.049, 4.5, 18.056], [1.126, 3.019, 16.142], [1.392, 7.816, 12.184], [7.078, 9.64, 16.393], [3.88, 7.103, 15.49], [1.353, 8.622, 16.166]]}, "structure_after_r2SCAN": {"cell_angstrom": [10.5, 10.5, 29.0], "elements": "Si O O O O O O O O O Si Si O Si O O O O O Si O O Si Si Si O O Si O O O O O Si Si Si Si O O O Si O Si O O Si O Si O O O O O O O Si Si O O Si O Si Si O O Si O O O O O Si Hf Hf O Hf Hf O O O Hf O Hf O O O O O O O O O O O Hf Hf O O O O O O O O O O O Hf O O O Hf O Hf Hf O Hf O O Hf O Hf Hf O O Hf O O Hf O O Hf Hf O Hf O O O Hf O Hf O O Hf O O O Ti Ti Ga Ga O O O Ga O O O O O Ga O O Ga Ga", "tags": "010010000000111110100001100110100011110101010110101010110010011000011110111212122212222222211122112221121221121212111212122211122111212111121221111111111111111111111", "positions_angstrom": [[1.001, 0.464, 6.456], [0.695, 9.208, 10.163], [0.733, 9.462, 5.829], [10.414, 1.648, 6.114], [9.632, 9.294, 12.338], [9.079, 9.995, 8.793], [3.467, 5.588, 7.668], [7.79, 6.24, 5.468], [2.524, 7.428, 5.843], [0.857, 7.606, 7.781], [3.625, 1.691, 6.919], [9.263, 5.832, 6.05], [6.586, 3.505, 15.961], [4.914, 6.707, 11.247], [7.279, 2.181, 12.794], [8.379, 4.396, 12.192], [6.014, 5.589, 11.708], [1.061, 4.887, 8.017], [1.233, 0.103, 12.356], [0.24, 6.236, 8.41], [2.949, 3.075, 7.406], [9.174, 3.035, 8.147], [0.988, 7.881, 6.178], [7.59, 5.434, 11.221], [3.456, 3.03, 10.953], [4.939, 6.402, 5.52], [7.831, 2.153, 6.09], [0.718, 1.492, 11.658], [0.702, 6.319, 10.036], [4.55, 7.909, 7.6], [4.629, 2.074, 10.284], [6.599, 3.22, 8.147], [0.977, 0.293, 8.062], [2.572, 4.368, 8.28], [8.493, 2.796, 11.96], [0.066, 10.401, 9.297], [1.674, 6.388, 11.392], [7.201, 9.231, 10.772], [10.41, 6.859, 5.458], [5.172, 8.037, 12.176], [3.802, 6.824, 6.635], [8.103, 2.424, 10.415], [9.294, 2.764, 6.524], [7.713, 4.85, 9.718], [5.089, 1.95, 6.252], [5.704, 9.441, 11.587], [2.971, 4.078, 9.8], [7.906, 3.385, 9.124], [2.077, 2.285, 11.386], [3.947, 0.714, 8.153], [4.964, 1.859, 14.099], [9.305, 6.053, 7.675], [0.022, 1.191, 10.234], [6.349, 5.993, 7.63], [1.417, 5.2, 12.454], [6.347, 1.213, 13.677], [7.565, 9.588, 9.124], [6.233, 4.165, 5.693], [9.583, 3.116, 15.328], [6.339, 5.727, 6.023], [6.504, 0.295, 8.898], [4.963, 0.715, 9.418], [0.632, 9.186, 11.795], [2.498, 0.951, 6.008], [7.126, 8.416, 8.104], [6.422, 2.822, 6.56], [9.533, 4.225, 5.798], [8.399, 6.798, 11.071], [5.522, 7.181, 9.844], [3.911, 3.782, 12.293], [4.667, 10.026, 10.504], [5.906, 7.376, 8.335], [1.215, 2.24, 18.845], [8.539, 2.372, 18.981], [-0.418, 0.941, 19.25], [8.264, 6.276, 22.61], [4.701, 7.23, 18.927], [1.26, 7.53, 21.026], [2.99, 8.644, 19.4], [1.263, -0.444, 21.22], [3.013, 8.942, 21.509], [4.762, 7.53, 21.028], [6.638, 4.764, 17.525], [-0.484, 5.126, 23.034], [3.012, 2.319, 22.981], [8.263, 4.804, 21.224], [-0.487, 7.566, 22.982], [4.761, 2.28, 21.024], [6.509, 2.318, 22.98], [6.512, 7.569, 22.985], [3.014, -0.121, 23.034], [-0.443, 6.694, 15.501], [5.326, 0.704, 17.864], [1.309, 8.931, 17.45], [3.013, 3.691, 21.509], [-0.487, 8.941, 21.512], [1.491, 6.265, 17.12], [7.693, 7.698, 13.775], [-0.487, 2.318, 22.979], [6.512, -0.121, 23.039], [1.263, 2.281, 21.024], [6.487, 8.75, 19.335], [0.765, 1.158, 17.015], [3.014, 5.128, 23.037], [3.015, 6.136, 19.064], [8.262, 7.53, 21.028], [4.765, -0.445, 21.22], [9.984, -0.386, 17.71], [9.918, 9.276, 15.682], [4.762, 4.805, 21.221], [2.88, 0.988, 18.945], [6.512, 8.941, 21.514], [1.043, 3.754, 17.158], [1.264, 6.276, 22.608], [4.568, 2.358, 18.775], [4.84, 4.308, 18.254], [8.269, 8.01, 15.548], [8.262, -0.446, 21.225], [4.68, 8.707, 17.54], [4.763, 1.026, 22.608], [9.951, 6.275, 18.68], [8.263, 1.027, 22.609], [4.762, 6.276, 22.61], [6.511, 5.13, 23.034], [3.571, 2.745, 16.888], [3.15, -0.469, 17.606], [6.62, 3.094, 19.238], [-0.487, -0.121, 23.035], [1.264, 1.028, 22.608], [8.308, 1.136, 17.371], [-0.359, 3.494, 19.45], [1.343, 7.379, 18.903], [6.511, 3.692, 21.509], [-0.438, 8.714, 19.362], [-0.486, 3.692, 21.509], [7.342, 0.972, 14.95], [2.792, 3.505, 19.316], [3.069, 5.046, 15.108], [8.214, 7.413, 18.93], [1.266, 4.806, 21.218], [-0.442, 5.288, 16.945], [3.009, 7.57, 22.98], [8.262, 2.28, 21.026], [3.028, 4.716, 17.391], [9.992, 2.285, 12.406], [4.575, 6.259, 16.866], [2.512, 8.097, 14.968], [7.987, 2.373, 15.899], [6.333, 9.676, 17.52], [3.621, 1.817, 15.257], [2.582, 4.223, 13.47], [7.933, 6.376, 16.906], [8.261, 8.963, 17.628], [6.534, 6.21, 19.066], [8.297, 8.164, 12.167], [6.092, 10.35, 12.833], [2.066, 2.622, 14.441], [3.198, 0.173, 15.828], [3.328, 6.447, 11.146], [8.517, 3.896, 17.591], [0.754, 2.475, 15.705], [1.36, 7.803, 12.175], [6.543, 9.061, 15.892], [3.553, 6.773, 15.437], [0.859, 8.055, 15.649]]}, "run_times": ["melt and quench of 2 cells with the learned potential PET-MAD, 64 runs (165 atoms): 2,139 to 5,651 s each on 4 vCPUs (AMD EPYC, Intel Xeon).", "r²SCAN relaxation, 128 runs (165 atoms): 107 to 778 s each on 16 vCPUs (AMD EPYC, Intel Xeon).", "HSE06 single point, 4 runs (165 atoms): 545 to 797 s each on 16 vCPUs (AMD EPYC)."]}